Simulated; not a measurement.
{"formula": "Ba4Hf3S10", "space_group": "I4/mmm", "property": "surface energy and band edges", "of": {"face": "(1 0 0)", "termination": "Ba4Hf3S10, with Ba4Hf3S10 at 2.48 Å beneath it as cut"}, "method": {"name": "r²SCAN+rVV10 on a slab, with HSE06 for the band edges that are marked so", "program": "dft", "known_error": "In our tests on ten faces, ionisation energies were on average 0.4 eV off in HSE06 and 0.8 in r²SCAN, and up to 1.1 and 1.7 too low (MgO), and seven faces' affinities 0.3 and 0.4 eV off on average, and up to 0.9 and 1.2; the surface energy is untested."}, "notes": ["The band edges are the crystal's own, and leave out the face's states in the gap.", "The cut breaks 15.9 Ba–S (3.30 to 3.54 Å) and 3.4 Hf–S (2.48 Å) bonds per nm², for the two new faces together.", "The slab is bare and stoichiometric. A learned potential (PET-OMat) chose its cut and starting positions, from which r²SCAN+rVV10 relaxed it, with its middle held. A reconstruction may have been missed.", "The values leave out spin–orbit coupling."], "caution": "The crystal's structure or ground state is in some doubt; see the notes after the results.", "values": {"surface_energy_J_per_m2": 0.67, "ionisation_energy_eV": 5.0, "electron_affinity_eV": 4.04, "ionisation_energy_hse06_eV": 5.3, "electron_affinity_hse06_eV": 3.86, "gap_at_face_eV": 0.29, "filled_surface_states_above_valence_top_eV": 0.67, "tensile_surface_stress_averaged_over_directions_N_per_m": 0.9, "outer_atoms_move_out_from_slab_middle_A": {"S": {"least": -0.38, "greatest": 0.21}, "Hf": {"least": -0.15, "greatest": -0.03}, "Ba": -0.43}}, "structure": {"cell": {"a": 4.962, "c": 35.46}, "sites": [["Ba", "4e", 0, 0, 0.2999], ["Ba", "4e", 0, 0, 0.4322], ["Hf", "2a", 0, 0, 0], ["Hf", "4e", 0, 0, 0.1425], ["S", "4c", 0, 0.5, 0], ["S", "4e", 0, 0, 0.0703], ["S", "4e", 0, 0, 0.2125], ["S", "8g", 0, 0.5, 0.1389]], "relaxed_in": "r²SCAN+rVV10", "starting_structure": "a calculated one from the Materials Project", "slab": {"atoms": 136, "thickness_A": 19.8, "surface_cell": {"a": 4.96, "b": 35.46, "gamma": 90.0}}}, "ground_state": {"method": "r²SCAN+rVV10", "program": "dft", "energy_above_hull_meV_per_atom": 10, "magnetic_order": "none"}, "notes_on_the_results": {"notes": ["The remaining notes are on the crystal's structure and ground state.", "At its size, the gap in r²SCAN+rVV10 is typically 20 to 40% too narrow, by our tests, and can be under half the real one."]}, "run_times": {"this_property": ["The learned potential PET-OMat, first guess at the structure, which DFT may not use (17 atoms): 12 s on 4 vCPUs (AMD EPYC).", "The learned potential PET-OMat, screening and relaxations of candidate slabs, 4 runs: from 77 s (at most 128 atoms, 1 face) to 11 min (at most 128 atoms, 12 faces) on 16 vCPUs (AMD EPYC), summing to 22 min.", "r²SCAN+rVV10 relaxation in a fixed cell, 7 runs (cell with vacuum): from 7 s (17 atoms, 25 k-points, 5 steps) to 7.5 min (170 atoms, 6 k-points, 8 steps) on 16 vCPUs (AMD EPYC), summing to 19 min.", "r²SCAN+rVV10 single point, 3 runs (17 atoms): from 15 s (16 k-points, cell with vacuum) to 29 s (36 k-points, cell with vacuum) on 4 vCPUs, summing to 68 s.", "r²SCAN+rVV10 single point, 9 runs: from 17 s (34 atoms, 36 k-points, cell with vacuum) to 6.1 min (170 atoms, 6 k-points, cell with vacuum) on 16 vCPUs (AMD EPYC), summing to 18 min.", "r²SCAN+rVV10 single point with band energies, 2 runs (cell with vacuum): 30 s (34 atoms, 36 k-points, bands at 17 k-points) and 4.5 min (136 atoms, 6 k-points, bands at 13 k-points) on 16 vCPUs (AMD EPYC).", "r²SCAN+rVV10 single point with band energies (17 atoms, 49 k-points, bands at 1 k-point): 14 s on 4 vCPUs (AMD EPYC).", "HSE06 single point with band energies, 2 runs (17 atoms, 49 k-points, bands at 1 k-point): 60 s to 2.2 min each on 16 vCPUs.", "HSE06 single point (17 atoms, 16 k-points, cell with vacuum): 2.5 min on 16 vCPUs (AMD EPYC).", "r²SCAN+rVV10 relaxation in a fixed cell (170 atoms, 6 k-points, cell with vacuum, 7 steps): 12 min on 16 vCPUs (AMD EPYC).", "r²SCAN+rVV10 single point, 2 runs (cell with vacuum): 36 s (85 atoms, 4 k-points) and 5.0 min (170 atoms, 6 k-points) on 16 vCPUs (AMD EPYC).", "r²SCAN+rVV10 single point with band energies, 2 runs (170 atoms, 6 k-points, bands at 10 k-points, cell with vacuum): 8.3 to 12 min each on 16 vCPUs (AMD EPYC).", "HSE06 single point (85 atoms, 4 k-points, cell with vacuum): 8.4 min on 16 vCPUs (AMD EPYC).", "Together these used 31 vCPU-hours.", "These runs were for 4 cuts of its faces together."]}}